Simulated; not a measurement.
{"formula": "MgAu", "space_group": "Pm-3m", "property": "plasma frequency and Fermi velocity", "method": {"name": "r²SCAN", "program": "The DFT code and BoltzTraP2 26.3.1", "known_error": "In our tests on 28 metals, its plasma frequencies missed the measured ones by 13% in the median and were mostly too high, most of all in the magnets Fe and FeSn, at 1.7 and 2.6 times the measured."}, "notes": ["BoltzTraP2 interpolated the bands from 484 irreducible k-points. The sums over the Fermi surface are at 300 K, without spin–orbit coupling. The plasma frequency is Drude's, unscreened. All electrons are taken to have one mean free path λ, which isn't calculated. Correlations that make electrons heavier are left out."], "caution": "The crystal's structure or ground state is in some doubt; see the notes after the results.", "values": {"plasma_frequency_eV": 9.06, "rms_fermi_velocity_1e5_m_per_s": 14.4, "resistivity_times_mean_free_path_1e-16_ohm_m2": 8.75}, "structure": {"cell": {"a": 3.272}, "sites": [["Mg", "1a", 0, 0, 0], ["Au", "1b", 0.5, 0.5, 0.5]], "relaxed_in": "r²SCAN", "starting_structure": "a calculated one from the Open Quantum Materials Database"}, "ground_state": {"method": "r²SCAN", "program": "dft", "energy_above_hull_meV_per_atom": 0, "magnetic_order": "none"}, "notes_on_the_results": {"notes": ["On their own k-mesh, these sums have 0.26 states per eV and atom at the Fermi level.", "The remaining notes are on the crystal's structure and ground state.", "The crystal's relaxation began in space group P4/mmm with 2 atoms in the primitive cell, and ended within 0.03 Å of the higher symmetry of space group Pm-3m.", "Learned potentials relaxed some other structures of this formula and put them higher, and DFT didn't calculate them, so one may still be lower."]}, "run_times": {"this_property": ["r²SCAN single point with band energies, 3 runs (2 atoms, 1,152 k-points): from 5 s (bands at 484 k-points) to 10 s (bands at 196 k-points) on 4 vCPUs, summing to 23 s.", "BoltzTraP2, band interpolation and Boltzmann transport, 2 runs (2 atoms, 3 bands): 6 s (196 irreducible k-points) and 7 s (484 irreducible k-points) on 4 vCPUs (Intel Xeon).", "Together these used 2.4 vCPU-minutes."]}}